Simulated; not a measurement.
{"formula": "Mg9Si5", "space_group": "R-3c", "property": "Bader charges", "method": {"name": "r²SCAN, with Bader's analysis of the density", "program": "our DFT code", "known_error": "In our tests on over 100 crystals, our DFT code's and VASP's mean charges of an element differed by 0.01 e in the median, and by about 0.3 e at most, in perchlorates, where our DFT code's match a calculation with all the electrons."}, "notes": ["Sites are numbered by element in the order of the structure's list, and are given only where an element's atoms differ by 0.05 e or more.", "A Bader charge is not an oxidation state: in a salt it's usually smaller, and in an alloy it also counts how the atoms share the space.", "Our own script averages the atoms' charges, and gives any maximum of the density on a bond between two like atoms of a non-metal or metalloid to those atoms.", "Electrons between the atoms, as in an electride, count as an atom's unless the density has a maximum there."], "caution": "The crystal's structure or ground state is in some doubt; see the notes after the results.", "structure": {"cell": {"a": 7.149, "c": 36.581}, "sites": [["Mg", "18e", 0.2536, 0, 0.25], ["Mg", "36f", 0.0369, 0.2888, 0.1372], ["Si", "6b", 0, 0, 0], ["Si", "12c", 0, 0, 0.0799], ["Si", "12c", 0, 0, 0.1933]], "relaxed_in": "r²SCAN", "starting_structure": "a calculated one from the Materials Project"}, "values": {"mean_charges_e": {"Mg": 1.55, "Si": -2.79}, "charges_of_unlike_sites_e": {"Si1": -2.03, "Si2": -2.79, "Si3": -3.17}, "mean_basin_volumes_Å3": {"Mg": 6.8, "Si": 41.6}}, "ground_state": {"method": "r²SCAN", "program": "our DFT code", "energy_above_hull_meV_per_atom": 91, "magnetic_order": "none"}, "notes_on_the_results": {"notes": ["The remaining notes are on the crystal's structure and ground state.", "Another structure of this formula, one from the Materials Project in space group P6_3/m, lies 21 meV per atom below the crystal.", "The ground state's bands, in r²SCAN, touch or overlap only slightly, and that functional can close a real gap."]}, "run_times": {"this_property": ["Our DFT code, r²SCAN single point with Bader charges (28 atoms, 196 k-points): 22 s on 16 vCPUs (Intel Xeon)."]}}